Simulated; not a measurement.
{"formula": "Ca2AgZn3Ge4", "space_group": "P-4m2", "property": "relaxed structure and formation energy", "method": {"name": "r²SCAN", "program": "dft", "known_error": "On alloys and other crystals with few anions or none in our tests, it missed measured formation enthalpies by 0.05 eV per atom and volumes by 1.5% on average. Its competing phases and elements may have used any of our builds. Put on one zero, their energies agreed within 0.13 meV per atom in nine of ten, but about one magnetic run in fifty ended in another state."}, "notes": ["A learned potential took the relaxation's first steps, and DFT finished it. No distortion of lower symmetry was looked for, except any that an order of spins or orbitals brings, so the crystal may be unstable against one.", "The hull is built from a list of measured and predicted phases of these elements, in the same method. Most of those were relaxed by a learned potential and then loosely by DFT, which in a few left the potential's cell as it was.", "In our tests the cohesive energies of 22 transition metals missed by 0.4 eV per atom on average, and a compound carries its elements' errors in proportion.", "The states at the Fermi level are averaged over about 0.1 eV.", "A label such as Zn1 counts that element's sites, in the structure's order.", "The formation energy is relative to fcc Ca, fcc Ag, hcp Zn and diamond Ge.", "Our list of phases has no other structure of this formula, so none was compared."], "structure": {"cell": {"a": 4.245, "c": 10.807}, "sites": [["Ca", "2g", 0, 0.5, 0.2463], ["Ag", "1a", 0, 0, 0], ["Zn", "1b", 0.5, 0.5, 0], ["Zn", "2g", 0, 0.5, 0.6359], ["Ge", "1c", 0.5, 0.5, 0.5], ["Ge", "1d", 0, 0, 0.5], ["Ge", "2g", 0, 0.5, 0.8592]], "relaxed_in": "r²SCAN", "before_relaxation": {"source": "a calculated one from the Alexandria database", "space_group": "P-4m2", "cell": {"a": 4.285, "c": 10.939}, "sites": [["Ca", "2g", 0, 0.5, 0.2457], ["Ag", "1a", 0, 0, 0], ["Zn", "1b", 0.5, 0.5, 0], ["Zn", "2g", 0, 0.5, 0.6369], ["Ge", "1c", 0.5, 0.5, 0.5], ["Ge", "1d", 0, 0, 0.5], ["Ge", "2g", 0, 0.5, 0.8591]]}}, "values": {"formation_energy_eV_per_atom": -0.345, "energy_above_hull_meV_per_atom": 40, "cohesive_energy_eV_per_atom": 3.04, "band_gap_eV": 0.0, "states_at_fermi_level_per_eV_per_atom": 0.25, "unenhanced_sommerfeld_coefficient_mJ_per_K2_per_mol_of_atoms": 0.6, "density_g_per_cm3": 5.75, "volume_Å3_per_atom": 19.48, "magnetic_order": "none", "dimensions_of_bonding": 3, "is_polar": false, "nearest_neighbours_Å": {"Zn–Ge": 2.41, "Ag–Ge": 2.61, "Ca–Ge": 3.21}, "neighbours": {"Ca": "8 Ge (4 at 3.21 and 4 at 3.47 Å), 6 Zn (4 at 3.26 and 2 at 3.40 Å) and 2 Ag at 3.40 Å", "Ag": "4 Ge at 2.61 Å, 4 Zn at 3.00 Å and 4 Ca at 3.40 Å", "Zn1": "4 Ge at 2.61 Å, 4 Ag at 3.00 Å and 4 Ca at 3.40 Å", "Zn2": "5 Ge (1 at 2.41 and 4 at 2.58 Å) and 4 Ca at 3.26 Å", "Ge1 and Ge2": "4 Zn at 2.58 Å, 4 Ge at 3.00 Å and 4 Ca at 3.47 Å [distorted cuboctahedron]", "Ge3": "3 Zn (1 at 2.41 and 2 at 2.61 Å), 2 Ag at 2.61 Å and 4 Ca at 3.21 Å"}, "lowest_mixture_of_other_formulas": [{"formula": "CaZnGe", "space_group": "P6_3/mmc", "share_of_atoms": 0.525, "formation_energy_eV_per_atom": -0.624, "structure_is_from": "the Materials Project"}, {"formula": "Ge", "share_of_atoms": 0.188}, {"formula": "Ag2Zn", "space_group": "P-62m", "share_of_atoms": 0.15, "formation_energy_eV_per_atom": -0.038, "structure_is_from": "Alexandria"}, {"formula": "Ca2Zn6Ge3", "space_group": "P-62m", "share_of_atoms": 0.138, "formation_energy_eV_per_atom": -0.373, "structure_is_from": "OQMD"}], "energy_above_that_mixture_meV_per_atom": 40}, "notes_on_the_results": {"notes": ["No lower state came from starting with parallel spins."]}, "run_times": {"relaxation_and_ground_state": ["The learned potential PET-MAD, first guess at the structure, which DFT may not use (10 atoms): 12 s on 4 vCPUs (AMD EPYC).", "r²SCAN single point, 5 runs (10 atoms): from 13 s (196 k-points, light settings) to 26 s (432 k-points) on 4 vCPUs (AMD EPYC), summing to 1.8 min.", "r²SCAN relaxation (10 atoms, 196 k-points, 5 steps): 31 s on 4 vCPUs (AMD EPYC).", "r²SCAN relaxation (10 atoms, 432 k-points, 4 steps): 16 s on 16 vCPUs (AMD EPYC).", "r²SCAN single point with band energies (10 atoms, 256 k-points, bands at 130 k-points): 18 s on 16 vCPUs (AMD EPYC).", "Together these used 19 vCPU-minutes."]}}